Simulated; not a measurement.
{"material": "amorphous Si₃₉Ge₂₅S₃₆", "nominal_atomic_percent": {"Ge": 25.0, "S": 36.0, "Si": 39.0}, "how_its_cells_were_made": "A learned potential (a NEP) cooled 6 melts of about 100 atoms (starting temperature 1200 K) at 0.7 K/ps, under 0.3 GPa, and another, PET-MAD, annealed them. VASP, in r²SCAN+rVV10 without spin, then relaxed each glass's atoms and volume at 0 K. The melts were cooled under a load, which was chosen to bring six trial glasses near their measured densities. So fast a quench leaves more disorder than a real glass has, and the composition may really crystallise or unmix.", "cell": "Number 5 of 6. One cell's values scatter about the glass's.", "atoms_in_the_cell": {"Ge": 25, "S": 36, "Si": 39}, "structure": {"method": "A learned potential's quench, last relaxed in r²SCAN+rVV10 by our DFT code.", "cubic_cell_side_angstrom": 13.044, "positions_angstrom": {"Ge": [[0.21, 8.55, 12.66], [9.92, 0.18, 11.06], [0.25, 9.54, 9.13], [5.97, 0.59, 4.17], [4.89, 11.5, 0.41], [1.36, 10.79, 12.38], [13.02, 0.31, 7.94], [11.02, 8.71, 3.39], [2.7, 12.05, 10.68], [6.83, 1.79, 6.22], [8.68, 11.58, 1.73], [5.08, 11.68, 11.03], [1.49, 8.31, 1.88], [10.82, 8.96, 12.61], [1.27, 6.57, 3.79], [6.72, 4.67, 1.68], [12.69, 12.33, 0.17], [10.54, 7.12, 5.22], [11.99, 5.67, 3.67], [12.39, 9.44, 6.67], [1.55, 11.62, 8.65], [10.35, 11.5, 12.88], [2.36, 1.44, 10.98], [2.8, 10.51, 1.31], [9.96, 10.84, 3.65]], "S": [[8.4, 12.51, 9.59], [7.51, 6.05, 6.92], [4.13, 6.82, 7.27], [5.55, 3.52, 11.74], [1.06, 3.6, 5.64], [12.92, 6.73, 11.28], [2.86, 8.09, 10.22], [2.71, 9.22, 5.61], [5.6, 9.83, 3.46], [2.34, 4.8, 10.04], [7.99, 3.48, 9.12], [11.15, 10.72, 9.51], [4.79, 3.07, 8.36], [4.67, 5.96, 2.66], [8.3, 7.6, 3.96], [9.53, 5.51, 11.64], [0.91, 6.59, 7.58], [6.03, 6.26, 10.06], [4.84, 7.64, 12.96], [12.64, 2.95, 0.3], [6.8, 1.45, 0.75], [8.89, 0.27, 6.1], [4.27, 4.26, 5.4], [9.41, 1.9, 2.76], [9.34, 2.14, 12.12], [3.15, 1.03, 6.22], [7.83, 9.14, 11.72], [7.33, 4.11, 3.89], [11.35, 3.3, 9.42], [13.03, 9.69, 2.93], [10.91, 2.8, 5.65], [10.15, 7.31, 8.9], [5.94, 0.01, 7.76], [3.05, 3.85, 0.65], [8.53, 9.75, 7.11], [11.41, 5.74, 1.47]], "Si": [[12.74, 11.73, 6.0], [8.42, 11.23, 5.43], [12.45, 3.38, 4.23], [4.78, 0.74, 0.95], [3.91, 2.32, 12.51], [6.5, 9.39, 8.07], [7.72, 0.59, 2.45], [2.55, 2.93, 2.54], [10.25, 7.55, 1.44], [6.59, 10.4, 1.6], [2.67, 6.51, 8.77], [10.23, 1.12, 4.57], [1.85, 11.17, 5.12], [1.03, 7.9, 5.82], [6.23, 9.73, 10.38], [6.8, 8.42, 0.46], [0.12, 1.34, 11.98], [4.91, 7.88, 10.85], [6.58, 7.42, 5.4], [1.51, 2.05, 7.15], [3.05, 4.86, 3.75], [2.28, 12.14, 3.02], [5.19, 11.1, 7.01], [11.66, 12.44, 4.08], [6.18, 2.63, 9.94], [6.14, 11.34, 4.88], [6.45, 0.27, 9.89], [5.8, 5.44, 4.48], [3.82, 0.94, 3.05], [8.02, 6.9, 1.84], [11.83, 1.24, 9.96], [2.72, 2.93, 9.05], [6.1, 7.07, 8.08], [0.16, 12.98, 2.41], [3.03, 11.99, 6.86], [9.58, 3.61, 10.59], [10.58, 9.27, 8.13], [10.84, 7.16, 10.95], [0.27, 2.25, 2.27]]}}, "density": {"method": "The volume that VASP's r²SCAN+rVV10 gave after the learned potential's quench.", "known_error": "It was about 4% under the measured density in 32 chalcogenide glasses and films.", "g_per_cm3": 3.04}, "thermal_conductivity": {"method": "Calculated by the harmonic theory of Allen and Feldman, in r²SCAN+rVV10 without spin, by our plane-wave PAW DFT code. That relaxed the cell's atoms again at its volume, to 0.003 eV/Å, and found its force constants by perturbation theory, at 300 eV and Γ. They were interpolated to 4×4×4 wavevectors, with the long-ranged forces of the Born charges. A mode's diffusivity sums its couplings to the others by the heat flux, and we gave that sum's delta function a Gaussian's standard deviation of 0.75 meV, which is four spacings of the lower half of the modes. The modes have Bose–Einstein statistics, and the structure is frozen at every temperature. Anharmonicity, the long free paths of sound waves, any electrons' heat and a film's interfaces are left out.", "known_error": "It usually reads low, and it failed its check on changes. For about 35 chalcogenide glasses and films at room temperature, it gave a median of about 0.75 of the measured value, and 0.6 to 1.15 for eight in ten. Most bulk selenides read about 0.7, as did Ge₂Sb₂Te₅, the best-measured film, while one laboratory's films and two Te-rich glasses mostly read high. It followed the changes among bulk Ge–Ga–Se glasses, but among like tellurides it did worse than assuming none. Other temperatures are unchecked, and many such glasses soften or crystallise below 600 K.", "at_300_k_w_per_m_k": 0.343, "along_x_y_and_z_at_300_k_w_per_m_k": [0.369, 0.312, 0.349], "by_temperature_w_per_m_k": {"100 K": 0.256, "150 K": 0.3, "200 K": 0.323, "250 K": 0.335, "300 K": 0.343, "400 K": 0.352, "500 K": 0.356, "600 K": 0.358}}, "dielectric_response": {"method": "Perturbation theory in r²SCAN+rVV10 by our DFT code, on one shifted k-point, with the ions' part from the harmonic modes at Γ. One soft mode can dominate that part in a cell.", "known_error": "These weren't checked against measurements, and defect levels in a quenched cell's gap can inflate them. In 99 chalcogenide cells the electronic constant was a median 6% above that of a method in VASP, and the static one 9%. In this cell, the program warned that the k-points may be too few for this response.", "electronic_dielectric_constant": 10.3, "static_dielectric_constant": 13.5, "mean_born_charges_e": {"Ge": 0.44, "S": -1.88, "Si": 1.45}}, "run_times": ["r²SCAN+rVV10 relaxation, perturbation theory with a field and Allen–Feldman sums in our DFT code (100 atoms): 465 s on 16 vCPUs (AMD EPYC)."]}